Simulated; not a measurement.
{"formula": "K4AgZn3F12", "space_group": "Im-3m", "property": "altermagnetism and spin splitting", "method": {"name": "r²SCAN", "program": "dft", "known_error": "Its classing of a given order agreed with a second analysis for all 137 antiferromagnets in our tests, so it is as sure as the calculated order and structure."}, "notes": ["These values belong to the calculated collinear order, which may well not be the real one, and another order would have others.", "In the calculated order, spins are opposed in half of the Ag–Ag pairs at 7.15 Å and in 2/3 at 8.25 Å. The real crystal's pattern can be another.", "The remaining notes are on the crystal's structure and ground state.", "r²SCAN can choose the wrong magnetic order, or give one to a crystal that really has none."], "caution": "The crystal's structure or ground state is in some doubt; see the notes after the results.", "structure": {"cell": {"a": 8.253}, "sites": [["K", "8c", 0.25, 0.25, 0.25], ["Ag", "2a", 0, 0, 0], ["Zn", "6b", 0, 0.5, 0.5], ["F", "12d", 0.25, 0, 0.5], ["F", "12e", 0.2635, 0, 0]], "relaxed_in": "r²SCAN", "starting_structure": "a calculated one from the Alexandria database"}, "values": {"is_altermagnet": false, "largest_spin_moment_within_a_sphere_μB": 0.54}, "ground_state": {"method": "r²SCAN", "program": "dft", "energy_above_hull_meV_per_atom": 22, "magnetic_order": "antiferromagnetic"}, "notes_on_the_results": {"notes": ["It isn't an altermagnet, since a translation takes one spin's atoms to the other's, which makes the two spins' bands the same at every k-point. None of the orders that were searched is one.", "The remaining notes are on the crystal's structure and ground state.", "A distortion to a lower symmetry strains the crystal by up to 1.5% and shifts atoms by up to 0.07 Å, which is averaged out in the structure that is given.", "Without a U, the gap in r²SCAN of a compound with moments on an open d shell can be several times too narrow."]}}